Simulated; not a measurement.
{"formula": "Hf6O", "space_group": "R-3", "property": "Raman spectrum", "method": {"name": "harmonic modes at Γ, from force constants by perturbation theory in r²SCAN", "program": "The DFT code, with our own scripts for the modes and their symmetries", "known_error": "In our tests on 8 metals, half of 23 measured Raman lines were met within 2.1%, but three were 13 to 15% off."}, "notes": ["Only a few kinds of bond are examined in naming a mode's motion, so it may also stretch others.", "The lines' areas aren't calculated.", "The k-points can move a metal's low modes far: in our tests a denser mesh raised one by half in one metal, and made a large imaginary one real in another.", "The values leave out spin–orbit coupling."], "caution": "Some of these results are doubtful; see the notes after them.", "values": {"lines_allowed_by_symmetry": 6, "strongest_line_cm-1": null, "strongest_line_percent_of_area": null, "strongest_line_efficiency_1e-9_per_cm_per_sr": null, "total_efficiency_1e-9_per_cm_per_sr": null, "lines": [{"frequency_cm-1": 82, "symmetry": "Eg", "kinetic_energy_and_motion": "Hf 100%; turns Hf₆O groups"}, {"frequency_cm-1": 112, "symmetry": "Eg", "kinetic_energy_and_motion": "Hf 100%; stretches Hf–O antisymmetrically"}, {"frequency_cm-1": 139, "symmetry": "Ag", "kinetic_energy_and_motion": "Hf 100%; turns Hf₆O groups"}, {"frequency_cm-1": 146, "symmetry": "Ag", "kinetic_energy_and_motion": "Hf 100%; bends Hf₆O groups"}, {"frequency_cm-1": 154, "symmetry": "Eg", "kinetic_energy_and_motion": "Hf 100%; bends Hf₆O groups"}, {"frequency_cm-1": 182, "symmetry": "Ag", "kinetic_energy_and_motion": "Hf 100%; stretches Hf–O symmetrically"}], "optical_modes_by_where_symmetry_allows_them": {"Raman": "3Ag + 3Eg", "infrared": "3Au + 3Eu"}}, "structure": {"cell": {"a": 5.551, "c": 15.281}, "sites": [["Hf", "18f", -0.0003, 0.3311, 0.9137], ["O", "3a", 0, 0, 0]], "relaxed_in": "r²SCAN", "starting_structure": "a calculated one from the Open Quantum Materials Database"}, "ground_state": {"method": "r²SCAN", "program": "dft", "energy_above_hull_meV_per_atom": 0, "magnetic_order": "none"}, "notes_on_the_results": {"notes": ["In r²SCAN the crystal has no gap, so any laser would be in resonance.", "A separate calculation of its harmonic spectrum, by frozen waves, found no imaginary mode at its own wavevectors."]}, "run_times": {"this_property": ["r²SCAN DFPT Γ-point phonons with their ground state (7 atoms, 9×9×9 k-mesh): 21 min on 16 vCPUs (Intel Xeon)."]}}